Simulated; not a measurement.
{"material": "amorphous SiO₂/largely crystalline HfO₂ with an oxide layer of 75% Lu and 25% Ho", "family": "dipole layers between amorphous silica and largely crystalline hafnia", "design": {"dopant": "Ho", "codopant": "Lu", "share": 75}, "added_cations_1e14_per_cm2": {"Ho": 1.81, "Lu": 5.44}, "method": "Learned potentials made this structure. NEP89 quenched the two films, and PET-MAD relaxed them, and then, with every mass set to 25 u, melted the middle of the stack at 5000 K, held it at 3200 K for 4.5 ps, cooled it to 1400 K in 9 ps and then to 100 K, and relaxed it. r²SCAN in our DFT code at 500 eV (PAW, Γ point, dipole correction) then relaxed it for up to 12 steps, towards 0.12 eV/Å. Atoms tagged 0 stayed where the potentials put them, and those tagged 2 moved as one body. The undoped stacks' and crystalline oxides' values were calculated beforehand in our DFT code, with the same PAW files. A threshold shift is the vacuum step of a blank, which is the same stack with a layer of HfO₂, less this stack's. The learned potential is poor for open 4f shells, so it melted Y in place of Ho, and only the DFT relaxation tells the two apart. There Ho is trivalent, with its 4f electrons held in the core, so their levels are left out of the gap.", "check_against_measurements": "This method missed its check: for six elements, differences between mean shifts were 0.32 V off, where 0.25 was allowed and predicting no change gives 0.44. That supports a large change's direction, and not its size. The other quantities are unchecked. No measured shift was compared for Ho. No measured shift was compared for Lu.", "limits": "There is no silicon channel, gate metal or fixed charge, and the layer was put at the interface by hand. The potentials have no explicit long-range electrostatics. PET-MAD's energies favour large dipoles more than r²SCAN's do, so it probably exaggerates differences between layers. The slab's free faces can set its gap. The melt's height is fixed by an assumed volume for each oxide, which the added thickness mostly repeats.", "note": "This is one small glass. Its step scatters from glass to glass by 0.6 to 1.2 V, depending on the layer, so only the mean of many is a prediction. A state's shares are as our DFT code divides it among the atoms, and another division would give other shares.", "caution": "Some of these results are doubtful; see the notes after them.", "zero_of_the_shifts": "The blank only adds HfO₂ to HfO₂, which should shift nothing, yet its vacuum step lies 0.26 ± 0.05 V from that of the stack with no layer, for an unknown cause. So the zero of these shifts is unsure by about that much, and those from the blank were mostly more negative than the measured ones. This layer's mean shift is negative from the blank and positive from the stack with no layer, so the calculation doesn't show which way it moves a threshold.", "threshold_shift_of_all_cells_V": {"mean": -0.136, "standard_error": 0.077, "cells": 128, "mean_from_the_stack_with_no_layer": 0.129}, "r2SCAN": {"vacuum_step_hafnia_less_silica_eV": -1.316, "slab_gap_eV": 3.914, "highest_filled_state_shares": {"Si": 0.03, "O": 0.91, "Hf": 0.0, "Lu": 0.05, "Ho": 0.0}, "lowest_empty_state_shares": {"Si": 0.0, "O": 0.42, "Hf": 0.55, "Lu": 0.02, "Ho": 0.0}, "threshold_shift_V": -0.311, "largest_force_left_eV_per_angstrom": 0.438, "dopants": {"Ho": {"effective_coordination_number": 4.93, "oxygen_bond_angstrom": 2.201, "share_of_its_oxygens_on_Si": 0.45, "share_of_its_oxygens_on_Hf": 0.55}, "Lu": {"effective_coordination_number": 5.6, "oxygen_bond_angstrom": 2.219, "share_of_its_oxygens_on_Si": 0.53, "share_of_its_oxygens_on_Hf": 0.56}}, "Si_O_Si_bridges": 39, "oxygens_on_one_Si": 18, "O_O_bonds": 0}, "structure_from_the_learned_potentials": {"cell_angstrom": [10.5, 10.5, 29.0], "elements": "Si Si O O Si O O Si O Si Si Si O O O O Si Si O O O O Si O O O O O Si O Si O O O O O Si O Si O Si O O O O O O O O O Si O Si Si Si Si O Si O O O O O Si Si O O O O O O Si O O O O O O Hf O O O O O Hf O O Hf O Hf O O Hf O O O Hf Hf O Hf Hf O O Hf O O O O Hf Hf O Hf Hf Hf O O O O Hf O O O O O O O Hf O Hf Hf O O Hf O O O O Hf Hf Hf O Hf O O O Lu O Lu O O O Lu Lu Lu Ho Lu O O O Ho O O O O", "tags": "10011110111001011101001010100101101010011100011111101000111000010011101011221221211222222111112112122221121222212121111222111111212221212121112211111111111111111111", "positions_angstrom": [[4.739, 5.522, 13.988], [10.06, 7.42, 6.324], [2.42, 7.739, 7.463], [3.675, 8.035, 9.732], [5.464, 9.546, 17.036], [0.276, 3.275, 9.392], [6.705, 5.455, 10.633], [6.4, 3.985, 6.871], [6.406, 0.485, 10.931], [5.659, 10.209, 12.144], [8.296, 9.826, 13.783], [7.18, 6.887, 6.018], [9.618, 8.591, 7.376], [7.662, 7.688, 11.718], [2.889, 2.609, 8.387], [0.487, 9.405, 9.795], [9.59, 2.48, 10.279], [7.899, 4.959, 9.571], [6.654, 5.325, 5.928], [9.424, 9.422, 12.666], [2.307, 5.9, 5.667], [6.117, 7.909, 5.287], [3.502, 4.82, 11.487], [0.992, 3.598, 6.861], [4.143, 4.301, 10.054], [8.722, 7.001, 5.458], [0.285, 7.021, 11.891], [6.251, 1.048, 8.435], [8.091, 9.01, 7.741], [1.981, 4.428, 11.546], [3.432, 8.661, 8.313], [2.28, 0.674, 10.58], [4.232, 0.478, 12.455], [0.709, 1.144, 8.308], [8.568, 3.738, 10.442], [4.889, 4.062, 7.44], [7.159, 6.237, 12.03], [2.571, 5.163, 8.141], [4.986, 8.916, 5.912], [2.676, 8.906, 12.003], [1.483, 0.021, 9.264], [1.54, 0.326, 13.132], [0.806, 8.001, 5.42], [0.138, 6.085, 7.085], [6.625, 2.439, 6.29], [9.112, 5.952, 15.167], [6.738, 10.179, 13.325], [6.094, 6.283, 13.351], [8.402, 5.356, 12.684], [9.069, 6.086, 9.695], [3.841, 7.976, 11.307], [2.778, 10.134, 8.306], [2.683, 0.108, 12.035], [1.266, 2.675, 8.196], [3.678, 4.028, 8.507], [6.469, 0.862, 6.81], [3.733, 6.445, 11.673], [8.949, 4.712, 14.122], [8.872, 0.715, 14.455], [7.447, 4.266, 8.07], [7.717, 10.283, 6.754], [4.834, 8.659, 7.519], [3.55, 8.438, 5.226], [7.268, 0.52, 9.597], [1.484, 5.181, 6.915], [7.299, 7.582, 7.504], [10.182, 2.206, 11.715], [7.829, 9.475, 9.271], [8.655, 1.332, 9.624], [5.354, 0.035, 5.885], [5.205, 8.707, 11.73], [2.321, 7.546, 5.848], [6.222, 2.907, 17.336], [5.336, 8.132, 16.234], [3.651, 4.324, 23.723], [6.096, 7.818, 23.771], [2.524, 4.532, 20.179], [6.416, 6.066, 21.959], [7.533, 0.818, 22.239], [5.356, 5.036, 15.447], [3.695, 6.063, 21.763], [1.549, 7.801, 17.616], [0.83, 2.847, 18.816], [8.95, 9.566, 21.762], [7.533, 4.317, 22.245], [8.904, 7.818, 23.72], [3.65, 0.819, 23.714], [2.284, 7.815, 22.24], [6.091, 0.813, 23.764], [1.185, 3.192, 16.82], [7.803, 7.83, 20.109], [8.202, 6.848, 17.312], [4.883, 4.372, 17.292], [4.964, 3.853, 19.478], [8.897, 0.82, 23.715], [3.976, 9.5, 17.866], [3.124, 0.664, 16.09], [10.198, 6.066, 23.348], [7.863, 3.679, 14.672], [2.284, 4.317, 22.245], [4.949, 9.564, 23.342], [6.415, 2.568, 21.956], [1.17, 9.566, 21.961], [9.694, 2.19, 19.737], [10.209, 0.301, 19.678], [6.095, 4.313, 23.774], [2.071, 2.108, 15.219], [8.943, 2.571, 21.762], [4.947, 6.064, 23.35], [2.281, 0.818, 22.243], [3.694, 2.574, 21.764], [8.075, 6.065, 19.188], [7.536, 7.816, 22.244], [6.573, 2.53, 19.284], [1.165, 6.065, 21.953], [8.477, 2.277, 18.238], [5.036, 7.918, 19.991], [2.523, 0.435, 20.049], [10.23, 6.805, 16.751], [8.902, 4.324, 23.72], [3.697, 9.564, 21.758], [1.164, 2.566, 21.953], [5.077, 1.152, 19.591], [2.118, 8.03, 20.086], [7.709, 0.927, 20.169], [1.721, 0.412, 17.444], [1.196, 9.565, 18.828], [3.598, 5.991, 18.046], [10.196, 9.565, 23.35], [4.62, 6.034, 19.781], [0.846, 7.814, 23.77], [0.84, 0.818, 23.772], [4.946, 2.566, 23.349], [9.838, 8.841, 18.208], [0.844, 4.314, 23.771], [10.017, 5.975, 18.789], [3.653, 7.817, 23.713], [4.355, 9.8, 19.842], [10.195, 2.567, 23.347], [8.386, 9.587, 19.344], [3.319, 3.032, 17.375], [2.926, 7.67, 16.048], [6.42, 9.565, 21.951], [8.943, 6.068, 21.762], [7.744, 4.153, 20.077], [7.085, 7.025, 15.518], [4.308, 4.393, 12.889], [9.445, 8.116, 10.66], [2.853, 9.425, 15.214], [8.156, 8.672, 14.909], [3.574, 6.529, 14.51], [0.179, 1.923, 13.812], [3.162, 2.55, 19.529], [1.566, 6.112, 19.135], [0.83, 8.514, 13.34], [10.488, 4.957, 11.534], [10.075, 2.573, 15.948], [10.37, 4.127, 13.613], [6.16, 5.736, 18.443], [7.961, 2.074, 16.019], [5.215, 0.407, 16.17], [1.006, 5.168, 16.883], [6.739, 9.7, 18.068], [1.0, 7.474, 15.231]]}, "structure_after_r2SCAN": {"cell_angstrom": [10.5, 10.5, 29.0], "elements": "Si Si O O Si O O Si O Si Si Si O O O O Si Si O O O O Si O O O O O Si O Si O O O O O Si O Si O Si O O O O O O O O O Si O Si Si Si Si O Si O O O O O Si Si O O O O O O Si O O O O O O Hf O O O O O Hf O O Hf O Hf O O Hf O O O Hf Hf O Hf Hf O O Hf O O O O Hf Hf O Hf Hf Hf O O O O Hf O O O O O O O Hf O Hf Hf O O Hf O O O O Hf Hf Hf O Hf O O O Lu O Lu O O O Lu Lu Lu Ho Lu O O O Ho O O O O", "tags": "10011110111001011101001010100101101010011100011111101000111000010011101011221221211222222111112112122221121222212121111222111111212221212121112211111111111111111111", "positions_angstrom": [[4.809, 5.357, 13.815], [10.06, 7.42, 6.324], [2.42, 7.739, 7.463], [3.696, 7.955, 9.688], [5.224, 9.369, 16.623], [0.268, 3.298, 9.365], [6.715, 5.465, 10.532], [6.4, 3.985, 6.871], [6.479, 0.472, 10.948], [5.748, 10.131, 12.128], [8.41, 9.634, 13.689], [7.18, 6.887, 6.018], [9.618, 8.591, 7.376], [7.652, 7.734, 11.568], [2.889, 2.609, 8.387], [0.519, 9.413, 9.764], [9.575, 2.447, 10.199], [7.925, 4.936, 9.537], [6.654, 5.325, 5.928], [9.531, 9.35, 12.532], [2.307, 5.9, 5.667], [6.117, 7.909, 5.287], [3.542, 4.77, 11.411], [0.992, 3.598, 6.861], [4.224, 4.295, 10.002], [8.722, 7.001, 5.458], [0.398, 7.019, 11.714], [6.251, 1.048, 8.435], [8.091, 9.01, 7.741], [2.025, 4.381, 11.416], [3.432, 8.661, 8.313], [2.31, 0.677, 10.593], [4.315, 0.406, 12.474], [0.709, 1.144, 8.308], [8.583, 3.718, 10.443], [4.889, 4.062, 7.44], [7.17, 6.28, 11.895], [2.571, 5.163, 8.141], [4.986, 8.916, 5.912], [2.713, 8.88, 11.905], [1.5, 0.039, 9.265], [1.742, 0.3, 13.217], [0.806, 8.001, 5.42], [0.138, 6.085, 7.085], [6.625, 2.439, 6.29], [8.938, 5.578, 15.128], [6.83, 10.037, 13.309], [6.06, 6.261, 13.158], [8.444, 5.467, 12.55], [9.107, 6.049, 9.625], [3.877, 7.92, 11.254], [2.778, 10.134, 8.306], [2.777, 0.056, 11.995], [1.266, 2.675, 8.196], [3.678, 4.028, 8.507], [6.469, 0.862, 6.81], [3.753, 6.396, 11.66], [8.899, 4.554, 13.863], [8.979, 0.488, 14.418], [7.447, 4.266, 8.07], [7.717, 10.283, 6.754], [4.834, 8.659, 7.519], [3.55, 8.438, 5.226], [7.28, 0.522, 9.574], [1.484, 5.181, 6.915], [7.299, 7.582, 7.504], [10.181, 1.926, 11.544], [7.838, 9.479, 9.264], [8.626, 1.376, 9.452], [5.354, 0.035, 5.885], [5.237, 8.667, 11.66], [2.321, 7.546, 5.848], [6.146, 2.683, 16.955], [5.227, 7.98, 15.782], [3.596, 4.1, 23.33], [6.042, 7.594, 23.378], [2.456, 4.303, 19.794], [6.361, 5.842, 21.566], [7.478, 0.595, 21.846], [5.571, 4.895, 15.2], [3.64, 5.839, 21.369], [1.444, 7.635, 17.333], [0.762, 2.602, 18.446], [8.895, 9.342, 21.369], [7.479, 4.094, 21.852], [8.849, 7.595, 23.326], [3.595, 0.595, 23.321], [2.23, 7.592, 21.847], [6.037, 0.59, 23.37], [1.15, 3.178, 16.505], [7.784, 7.688, 19.729], [8.084, 6.827, 17.13], [4.854, 4.189, 16.973], [4.918, 3.639, 19.102], [8.843, 0.597, 23.322], [3.841, 9.056, 17.542], [2.833, 0.422, 15.299], [10.143, 5.842, 22.955], [7.862, 3.341, 14.068], [2.23, 4.094, 21.852], [4.895, 9.34, 22.949], [6.36, 2.345, 21.563], [1.115, 9.343, 21.568], [9.618, 1.959, 19.344], [10.117, 0.067, 19.226], [6.04, 4.09, 23.381], [1.943, 2.194, 14.876], [8.889, 2.348, 21.369], [4.892, 5.841, 22.957], [2.227, 0.594, 21.85], [3.64, 2.35, 21.371], [8.014, 5.875, 18.903], [7.481, 7.592, 21.851], [6.487, 2.269, 18.901], [1.111, 5.842, 21.56], [8.389, 2.01, 17.861], [5.058, 7.705, 19.694], [2.426, 0.211, 19.617], [10.106, 6.751, 16.491], [8.847, 4.1, 23.327], [3.643, 9.34, 21.365], [1.11, 2.343, 21.56], [4.973, 0.899, 19.178], [2.152, 7.833, 19.723], [7.63, 0.665, 19.768], [1.682, 0.169, 16.868], [1.166, 9.438, 18.36], [3.568, 5.882, 17.675], [10.142, 9.342, 22.956], [4.568, 5.861, 19.424], [0.792, 7.59, 23.377], [0.786, 0.594, 23.379], [4.892, 2.343, 22.956], [9.779, 8.725, 17.658], [0.79, 4.09, 23.377], [9.936, 5.836, 18.492], [3.599, 7.593, 23.32], [4.271, 9.528, 19.451], [10.141, 2.343, 22.954], [8.277, 9.38, 18.8], [3.23, 3.019, 17.05], [2.859, 7.348, 15.856], [6.366, 9.341, 21.558], [8.889, 5.845, 21.369], [7.702, 3.894, 19.691], [7.029, 6.862, 15.323], [4.406, 4.233, 12.715], [9.497, 8.116, 10.578], [2.707, 8.997, 14.795], [8.338, 8.384, 14.71], [3.526, 6.13, 14.419], [0.099, 1.897, 13.624], [3.095, 2.326, 19.118], [1.501, 5.922, 18.802], [0.906, 8.396, 13.251], [10.554, 5.003, 11.334], [9.965, 2.644, 15.683], [10.355, 4.077, 13.327], [6.117, 5.541, 18.126], [7.933, 1.98, 15.676], [4.796, 0.206, 15.79], [1.026, 5.128, 16.67], [6.559, 9.572, 17.582], [0.889, 7.176, 14.96]]}, "notes_on_the_results": {"known_limit": "Where our DFT code holds a lanthanide's 4f shell in the core, it uses pslibrary's PAW files with an added f projector. That projector was set by agreement with VASP, so a repeat in VASP isn't wholly independent. "}, "run_times": ["melt and quench of 2 cells with the learned potential PET-MAD, 64 runs (164 atoms): 2,231 to 6,120 s each on 4 vCPUs (AMD EPYC, Intel Xeon).", "r²SCAN relaxation in our DFT code, 128 runs (164 atoms): 119 to 1,340 s each on 16 vCPUs (AMD EPYC, Intel Xeon).", "HSE06 single point in our DFT code, 4 runs (164 atoms): 562 to 1,025 s each on 16 vCPUs (AMD EPYC, Intel Xeon)."]}